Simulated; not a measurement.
{"formula": "Na3Ba(O2)4", "space_group": "I4/mmm", "property": "orbital make-up of the electronic states", "method": {"name": "r²SCAN, with Löwdin's projections of the states", "program": "our DFT code", "known_error": "In our tests on 61 crystals, our DFT code and VASP agreed within 0.05 eV on a centre and 1 point on a share nine times in ten, but another choice of orbitals often changes a share by 10 to 60% of itself, and typically moves a centre by 0.1 eV, or by 0.3 for an early metal's d and 0.7 for a metal's p."}, "notes": ["Our DFT code projects the states on free atoms' orbitals, made orthogonal by Löwdin's method, and our own script averages over energy, so counts and shares are approximate.", "A shell's centre is the mean energy of the middle 80% of its filled states, over all its element's atoms, and its marks are the means around their 10% and 90% points. Its count includes its share of the bonds, so a formally empty shell has one too.", "What a shell has below the lowest energy that is counted, as in the 2s bands of N, O and F, is left out, so its count can be short.", "Energies are from the Fermi level, and states are counted down to −12 eV, or −17 for Ba 5p. A shell may have gaps between its marks, so its centre is a mean and needn't be a level. Weight in a distant band can pull a mark far out, and the centre too.", "Densities of states are of both spins, and are converged to about 5%, except beside narrow peaks and in dips. Those at the Fermi level are averaged over about 0.1 eV, so beside a steep edge they take in its tail.", "The rest of the states lies in shells that aren't named, such as most elements' outer s, or in no orbital, as between the atoms. Most metals' empty p shells aren't projected on, so their neighbours' counts and shares take in part of that weight.", "The empty d shell of Ba is projected on for the shares, and not for the counts.", "The d shell of Ba is wide enough to take in part of the neighbours' states, so its weight at the Fermi level can be too high.", "These states are calculated without spin–orbit coupling, which would split Ba 5p.", "The remaining notes are on the crystal's structure and ground state.", "r²SCAN can give a metal moments that are too large, or that the real one lacks, and can choose the wrong order."], "caution": "The crystal's structure or ground state is in some doubt; see the notes after the results.", "structure": {"cell": {"a": 6.369, "c": 8.315}, "sites": [["Na", "2a", 0, 0, 0], ["Na", "4d", 0, 0.5, 0.25], ["Ba", "2b", 0, 0, 0.5], ["O", "16m", 0.2388, 0.2388, 0.1683]], "relaxed_in": "r²SCAN", "starting_structure": "a calculated one from the Alexandria database"}, "values": {"filled_shells": {"Ba 5p": {"electrons_per_atom": 5.9, "centre_eV": -11.92, "lower_mark_eV": -12.2, "upper_mark_eV": -10.5}, "O 2p": {"electrons_per_atom": 4.4, "centre_eV": -4.28, "lower_mark_eV": -6.7, "upper_mark_eV": -0.6}}, "states_at_the_fermi_level_per_eV_per_atom": 0.48, "mean_states_per_eV_per_atom_in_ranges_from_the_fermi_level": {"−1.5 to 0 eV": 0.55, "−0.3 to 0 eV": 0.36, "0 to 0.3 eV": 0.6, "0 to 1.5 eV": 0.17}, "shares_at_the_fermi_level_percent": {"O 2p": 95, "Ba 5d": 2, "the rest": 3}, "states_at_the_fermi_level_per_eV_per_atom_of_its_element": {"Ba 5d": 0.12, "O 2p": 0.69}}, "ground_state": {"method": "r²SCAN", "program": "our DFT code", "energy_above_hull_meV_per_atom": 49, "magnetic_order": "ferromagnetic"}, "notes_on_the_results": {"notes": ["Within 1.5 eV of the Fermi level the density of states, per eV and atom and averaged over about 0.1 eV, is highest (0.77) at −0.90 eV. It stays above half of that from −1.78 to −0.28 eV, which reaches beyond those 1.5 eV. Within 1.5 eV of the Fermi level it is lowest (0.000) at the upper end of that range.", "The remaining notes are on the crystal's structure and ground state.", "The crystal's O₂ or O₃ groups have unpaired electrons, which r²SCAN spreads into a band. The superoxides of K, Rb and Cs are really insulators (Kováčik et al., 2012, arXiv:1206.1423), and this crystal may well be one too."]}, "run_times": {"this_property": ["Our DFT code, r²SCAN single point with density of states, 2 runs (12 atoms, 8×8×8 k-mesh, 15×15×15 k-mesh for the density of states, spin-polarised): 22 to 45 s each on 16 vCPUs.", "Of these, the runs added for the analysis of the shells (methods run: r²SCAN) used 12 vCPU-minutes.", "Of these, the runs added for the analysis of the Fermi level (methods run: r²SCAN) used 5.9 vCPU-minutes.", "A calculation may also rest on runs that weren't added for it."]}}